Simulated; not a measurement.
{"formula": "CdAl4P4Se", "space_group": "R3m", "property": "surface energy and band edges", "of": {"face": "(1 0 -1 1)", "terminations": ["P, with Al at 0.16 Å and Se at 0.70 Å beneath it as cut", "Cd, with P at 0.17 Å beneath it as cut"]}, "method": {"name": "r²SCAN on a slab", "program": "dft"}, "notes": ["The cut breaks 7.8 Al–P (2.38 to 2.39 Å) and 3.1 Cd–Se (2.63 Å) bonds per nm², for the two new faces together.", "The slab's two sides differ, so its energy and stress are their means, and any pair of numbers is in the order of the terminations.", "The slab is bare and stoichiometric. A learned potential (PET-OMat) chose its cut.", "The remaining notes are on the crystal's structure and ground state.", "The gap in r²SCAN is typically 20 to 30% too narrow, by our tests."], "caution": "Some of these results are doubtful; see the notes after them.", "values": {"mean_surface_energy_J_per_m2": null, "ionisation_energy_eV": null, "electron_affinity_eV": null}, "structure": {"cell": {"a": 3.923, "c": 49.153}, "sites": [["Cd", "3a", 0, 0, 0], ["Al", "3a", 0, 0, 0.1938], ["Al", "3a", 0, 0, 0.3992], ["Al", "3a", 0, 0, 0.5909], ["Al", "3a", 0, 0, 0.7965], ["P", "3a", 0, 0, 0.0507], ["P", "3a", 0, 0, 0.2423], ["P", "3a", 0, 0, 0.4477], ["P", "3a", 0, 0, 0.845], ["Se", "3a", 0, 0, 0.6396]], "relaxed_in": "r²SCAN", "starting_structure": "a calculated one, made by putting other elements into a structure from the Materials Project or the Crystallography Open Database and relaxing it with the learned potential PET-OMat", "slab": {"atoms": 120, "thickness_A": 20.3, "surface_cell": {"a": 7.85, "b": 16.54, "gamma": 96.8}}}, "ground_state": {"method": "r²SCAN", "program": "dft", "energy_above_hull_meV_per_atom": 32, "magnetic_order": "none"}, "notes_on_the_results": {"notes": ["As cut, the slab has an electric field inside, from a polar cut or from charge that passes between its sides, and it wasn't relaxed. Another termination of this face needn't have one. Such a field tilts a slab's levels, and makes its energy depend on its thickness. So its figures are unreliable, and none is given as a value."], "on_the_method": {"known_error": "None applies, since it gives no value."}}, "run_times": {"this_property": ["The learned potential PET-OMat, first guess at the structure, which DFT may not use (10 atoms): 11 s on 4 vCPUs (AMD EPYC).", "The learned potential PET-OMat, screening and relaxations of candidate slabs, 4 runs (at most 128 atoms): from 42 s (1 face) to 7.0 min (15 faces) on 16 vCPUs (AMD EPYC), summing to 11 min.", "r²SCAN relaxation in a fixed cell, 7 runs (cell with vacuum): from 16 s (20 atoms, 15 k-points, 5 steps) to 72 s (90 atoms, 6 k-points, 6 steps) on 16 vCPUs (AMD EPYC), summing to 4.8 min.", "r²SCAN single point, 21 runs: from 13 s (10 atoms, 272 k-points) to 6.1 min (120 atoms, 28 k-points, cell with vacuum) on 16 vCPUs, summing to 38 min.", "r²SCAN single point, 6 runs: from 13 s (10 atoms, 78 k-points) to 31 s (60 atoms, 2 k-points, cell with vacuum) on 4 vCPUs (AMD EPYC), summing to 2.1 min.", "r²SCAN single point with band energies, 2 runs (90 atoms, cell with vacuum): 2.3 min (6 k-points, bands at 17 k-points) and 2.9 min (16 k-points, bands at 15 k-points) on 16 vCPUs (AMD EPYC).", "r²SCAN single point with band energies (10 atoms, 49 k-points, bands at 1 k-point): 6 s on 4 vCPUs (AMD EPYC).", "HSE06 single point with band energies (10 atoms, 49 k-points, bands at 1 k-point): 14 s on 16 vCPUs (AMD EPYC).", "HSE06 single point, 3 runs (cell with vacuum): from 48 s (20 atoms, 18 k-points) to 2.7 min (60 atoms, 5 k-points) on 16 vCPUs (AMD EPYC), summing to 4.4 min.", "Together these used 17 vCPU-hours.", "These runs were for 6 cuts of its faces together."]}}